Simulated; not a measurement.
{"formula": "Rb2KCdF6", "space_group": "P2_1/c", "property": "magnetic ground state among collinear orders", "method": {"name": "r²SCAN", "program": "dft", "known_error": "On oxides and halides that come out as metals without a U in our tests, it told rightly whether a magnet has a net moment or is an antiferromagnet in 25 of 44, and gave moments to 32 of 38 that have no magnetic order. Its competing phases and elements may have used any of our builds. Put on one zero, their energies agreed within 0.13 meV per atom in nine of ten, but about one magnetic run in fifty ended in another state."}, "notes": ["The moments are spins alone, and a site's is that within a sphere whose radius is about 0.4 of its atom's shortest bond.", "A label such as F1 counts that element's sites, in the structure's order.", "Without a U, r²SCAN can turn an insulating oxide or halide with moments into a metal.", "r²SCAN can give a metal moments that are too large, or that the real one lacks, and can choose the wrong order."], "caution": "Some of these results are doubtful; see the notes after them.", "structure": {"cell": {"a": 6.39, "b": 6.535, "c": 11.102, "beta": 124.94}, "sites": [["Rb", "4e", 0.2607, 0.0432, 0.7503], ["K", "2a", 0, 0, 0], ["Cd", "2d", 0.5, 0, 0.5], ["F", "4e", 0.1986, 0.0253, 0.2727], ["F", "4e", 0.268, 0.688, 0.0362], ["F", "4e", 0.3585, 0.2331, 0.0434]], "relaxed_in": "r²SCAN", "starting_structure": "a calculated one from the Alexandria database"}, "values": {"magnetic_order": "ferromagnetic", "kind_of_order_is_decided_in_this_method": false, "net_moment_μB_per_formula_unit": 1.0, "magnetisation_T": 0.061, "site_moments_μB": {"Cd": 0.2, "F1": 0.14, "F2": 0.14, "F3": 0.13}, "spin_polarisation_at_fermi_level_percent": -100, "whole_band_gap_of_the_insulating_spin_eV": 6.4, "list_of_orders": [{"order": "parallel spins", "energy_meV_per_magnetic_atom": 0}, {"order": "spins opposed in all of the Cd–Cd pairs at 6.39 Å, half at 6.44 Å and all at 6.53 Å", "energy_meV_per_magnetic_atom": 1.2}, {"order": "spins opposed in none of the Cd–Cd pairs at 6.39 Å, all at 6.44 Å and none at 6.53 Å", "energy_meV_per_magnetic_atom": 1.2}, {"order": "spins opposed in none of the Cd–Cd pairs at 6.39 Å, half at 6.44 Å and none at 6.53 Å", "energy_meV_per_magnetic_atom": 8.8}]}, "ground_state": {"method": "r²SCAN", "program": "dft", "energy_above_hull_meV_per_atom": 17}, "notes_on_the_results": {"notes": ["By their coarse meshes of k-points, the list's energies can be several meV off.", "The polarisation is averaged over about 0.1 eV, and is negative since it favours the minority spin.", "The magnetic order is undecided, since the lowest states are too close to rank with confidence. One of them has opposed spins and no net moment, and the values are for another.", "This is the lowest state found from ten collinear starts. The list's distances and energies, per Cd, are from rougher runs with fewer k-points, on the structure relaxed from parallel spins. With the full k-points, and relaxed only where that promised a gain, the best other state (spins opposed in none of the pairs at 6.39 Å, all at 6.44 Å and none at 6.53 Å) lies 1.1 meV per Cd higher. The list leaves out further states, from +10.6 up.", "It is a half-metal, with its gap in the majority spin."]}}